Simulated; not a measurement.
{"material": "amorphous B₅₈Si₃₀Y₁₂ oxide", "family": "silicate glasses and oxynitrides", "design": {"base": "B", "second": "Si", "second_percent": 30, "third": "Y", "third_percent": 12, "fourth": null, "fourth_percent": 0, "nitrogen": 0}, "nominal_atomic_percent": {"B": 21.89, "O": 62.26, "Si": 11.32, "Y": 4.53}, "method": "One cell of this glass, which learned potentials quenched from the melt and DFT then relaxed. One cell's values scatter about the glass's. Springs kept the hot anions from pairing. So fast a quench leaves more disorder than a real glass has, and the composition may really crystallise or unmix. VASP then calculated the cells in r²SCAN+rVV10 at one k-point, without spin. A cell counts as relaxed if no force is over 0.15 eV/Å. A learned potential proposes how the ions follow a strain or a field, and directions in which it slides are pinned. That can leave one cell's modulus a fifth too high. The moduli are Voigt's averages, an upper bound. Neighbours are counted within 1.32 times the cation's usual distance to its three nearest anions, and their means are over the cations. The mean bond length averages each kind of bond's median. The formation energy is from the elements' crystals and molecules, whose runs had their own cutoff and k-meshes, with no correction. The electrons' responses are plain r²SCAN's. The spectrum is of independent electrons on a finer mesh, with the empty bands raised by HSE06's shift. Tauc's line is fitted where α is 30,000 to 200,000 per cm, and no gap is given where it ends well below the cells' lowest transitions. The index is at 633 nm, from ε∞ in a finite field, with that spectrum's dispersion.", "check_against_measurements": {"summary": "Against measurements on dense films and bulk glasses of oxides and oxynitrides, this method's mean error, and its root-mean-square error in a change, were: density 1% low and 5% (45 cases); Young's modulus 18% low and 21% (29 cases); index 1% high and 3% (34 cases); dielectric constant κ 3% low and 37% (76 cases); Tauc gap 13% low and 23% (31 cases, and 1 with no value). Over amorphous materials of all sorts, they were 1% high and 2% for 50 bond lengths, and 1% high and 13% for 53 coordination numbers. No formation energy or thermal conductivity was compared.", "properties": {"density": {"bar": "met", "least_change_taken_as_resolved": "12%"}, "Young's modulus": {"bar": "missed, with an error in a change of 21% (23% among films), against a bar of 11% and 64% for predicting no change", "least_change_taken_as_resolved": "26%"}, "refractive index": {"bar": "missed, with an error in a change of 4.1% among films, against a bar of 3.5% and 19% for predicting no change", "least_change_taken_as_resolved": "7%"}, "dielectric constant κ": {"bar": "missed, with an error in a change of 37% (45% among films), against a bar of 15% and 90% for predicting no change", "least_change_taken_as_resolved": "57%"}, "Tauc gap": {"bar": "missed, with an error in a change of 23%, against a bar of 9% and 39% for predicting no change", "least_change_taken_as_resolved": "26%"}, "mean bond length": {"bar": "missed, with an error in a change of 2.7% among films, against a bar of 2% and 22% for predicting no change", "least_change_taken_as_resolved": "4%"}, "mean coordination number": {"bar": "missed, with an error in a change of 13% (15% among films), against a bar of 10% and 69% for predicting no change", "least_change_taken_as_resolved": "17%"}}}, "atoms_in_the_cell": {"B": 21, "O": 61, "Si": 11, "Y": 5}, "density_g_per_cm3": 2.579, "youngs_modulus_gpa": 58.805, "mean_coordination": 3.838, "mean_bond_length_angstrom": 1.671, "formation_energy_ev_per_atom": -2.837, "bulk_modulus_gpa": 35.28, "shear_modulus_gpa": 24.057, "failures": [], "structure_from_the_learned_potential": {"cubic_cell_side_angstrom": 10.885, "positions_angstrom": {"B": [[1.398, 9.443, 3.682], [5.557, 9.741, 5.714], [0.509, 10.609, 0.903], [6.059, 8.679, 9.596], [7.157, 9.277, 7.481], [2.751, 10.548, 10.734], [0.955, 4.241, 8.016], [8.296, 0.428, 8.255], [4.502, 6.671, 2.895], [5.047, 1.102, 2.714], [9.489, 3.126, 3.114], [7.695, 1.435, 2.95], [0.737, 8.008, 0.708], [10.305, 7.96, 4.1], [2.712, 1.714, 3.654], [10.54, 0.237, 7.226], [7.329, 3.167, 7.187], [6.025, 5.251, 4.593], [1.268, 0.384, 5.121], [9.559, 4.108, 0.718], [9.029, 0.151, 1.178]], "O": [[6.465, 8.814, 6.368], [9.945, 6.587, 3.815], [7.086, 8.677, 8.706], [2.72, 6.803, 9.473], [10.11, 3.924, 4.083], [0.337, 3.167, 7.59], [9.559, 0.973, 7.904], [9.328, 3.549, 10.366], [5.044, 1.952, 1.608], [1.021, 7.847, 6.478], [4.848, 8.264, 9.214], [1.651, 7.169, 1.231], [10.737, 7.581, 10.612], [6.467, 1.339, 3.5], [7.595, 2.412, 6.12], [7.203, 5.638, 5.141], [2.045, 10.325, 5.911], [1.063, 5.511, 5.15], [2.564, 4.621, 0.551], [5.176, 9.146, 4.517], [3.471, 5.838, 2.663], [1.609, 0.336, 0.318], [9.348, 8.699, 4.623], [0.521, 9.286, 1.191], [0.23, 10.023, 7.764], [9.567, 3.28, 1.79], [6.261, 9.203, 10.873], [8.735, 2.095, 3.636], [10.324, 0.546, 1.208], [2.28, 2.134, 2.481], [3.794, 0.429, 10.423], [0.732, 8.24, 3.746], [6.036, 3.269, 7.634], [4.103, 1.38, 3.804], [4.535, 7.928, 2.331], [7.94, 0.908, 1.68], [0.756, 10.613, 3.948], [5.557, 6.321, 3.699], [0.981, 5.071, 2.572], [8.438, 3.773, 7.787], [0.024, 0.772, 6.012], [6.949, 4.475, 9.775], [8.097, 7.391, 0.213], [5.347, 4.122, 4.771], [7.509, 0.862, 9.231], [7.301, 8.566, 2.459], [2.149, 4.204, 8.738], [8.684, 9.881, 0.576], [2.741, 9.469, 3.351], [5.298, 0.037, 6.2], [2.716, 9.054, 8.037], [7.97, 10.332, 7.323], [9.119, 5.909, 9.248], [4.976, 2.707, 9.992], [4.962, 10.583, 2.284], [2.928, 6.032, 6.995], [2.716, 9.185, 10.604], [0.497, 5.526, 7.668], [1.971, 1.606, 4.82], [9.677, 5.45, 0.879], [4.617, 5.111, 8.836]], "Si": [[1.511, 9.307, 7.011], [1.38, 6.281, 6.534], [0.112, 5.359, 3.859], [4.321, 9.33, 3.111], [5.588, 3.875, 9.126], [7.575, 8.733, 0.935], [2.189, 5.683, 1.666], [9.442, 6.643, 10.661], [3.247, 8.316, 9.353], [3.099, 5.521, 8.552], [8.483, 4.43, 9.284]], "Y": [[3.113, 2.543, 0.573], [9.827, 2.679, 6.108], [5.435, 2.11, 5.448], [7.401, 7.694, 4.43], [5.943, 0.798, 10.835]]}}, "structure_relaxed_by_dft": {"cubic_cell_side_angstrom": 10.799, "positions_angstrom": {"B": [[1.404, 9.343, 3.602], [5.505, 9.61, 5.679], [0.481, 10.597, 0.986], [5.998, 8.577, 9.558], [7.09, 9.149, 7.451], [2.67, 10.497, 10.638], [1.032, 4.019, 7.968], [8.185, 0.442, 8.202], [4.538, 6.596, 2.85], [4.961, 1.126, 2.722], [9.382, 3.111, 3.037], [7.574, 1.442, 2.941], [0.776, 8.029, 0.724], [10.239, 7.897, 4.144], [2.612, 1.754, 3.632], [10.383, 0.191, 7.146], [7.316, 3.177, 7.091], [6.022, 5.167, 4.566], [1.155, 0.349, 5.015], [9.55, 4.116, 0.649], [8.922, 0.202, 1.174]], "O": [[6.406, 8.676, 6.333], [9.83, 6.543, 3.795], [7.032, 8.535, 8.672], [2.642, 6.744, 9.393], [10.017, 3.897, 3.999], [0.482, 2.913, 7.532], [9.448, 0.966, 7.842], [9.403, 3.576, 10.186], [4.953, 1.983, 1.616], [0.938, 7.688, 6.511], [4.772, 8.21, 9.18], [1.68, 7.181, 1.252], [10.717, 7.622, 10.504], [6.354, 1.344, 3.509], [7.556, 2.372, 6.057], [7.186, 5.552, 5.15], [1.924, 10.167, 5.786], [1.024, 5.409, 5.116], [2.6, 4.667, 0.513], [5.145, 9.037, 4.465], [3.461, 5.805, 2.691], [1.565, 0.396, 0.357], [9.319, 8.631, 4.735], [0.499, 9.271, 1.276], [0.18, 9.912, 7.708], [9.425, 3.282, 1.715], [6.2, 9.114, 0.03], [8.627, 2.098, 3.588], [10.204, 0.614, 1.283], [2.21, 2.228, 2.465], [3.737, 0.428, 10.325], [0.754, 8.138, 3.778], [6.034, 3.291, 7.578], [3.992, 1.37, 3.801], [4.589, 7.846, 2.253], [7.793, 0.91, 1.668], [0.747, 10.53, 3.779], [5.615, 6.224, 3.616], [0.977, 5.062, 2.523], [8.443, 3.804, 7.652], [10.693, 0.667, 5.885], [6.993, 4.46, 9.7], [8.081, 7.352, 0.244], [5.306, 4.06, 4.741], [7.391, 0.899, 9.163], [7.333, 8.582, 2.485], [2.218, 4.071, 8.714], [8.617, 9.865, 0.514], [2.739, 9.343, 3.26], [5.23, 10.785, 6.178], [2.693, 8.979, 7.916], [7.859, 10.234, 7.296], [9.097, 5.964, 9.116], [4.97, 2.724, 9.94], [4.921, 10.521, 2.246], [2.898, 5.902, 6.959], [2.576, 9.136, 10.48], [0.492, 5.282, 7.616], [1.831, 1.612, 4.783], [9.693, 5.454, 0.823], [4.64, 5.132, 8.82]], "Si": [[1.437, 9.179, 6.937], [1.342, 6.135, 6.521], [0.099, 5.321, 3.805], [4.32, 9.235, 3.046], [5.61, 3.881, 9.079], [7.548, 8.698, 0.943], [2.203, 5.69, 1.657], [9.437, 6.664, 10.542], [3.172, 8.257, 9.258], [3.098, 5.445, 8.533], [8.51, 4.463, 9.146]], "Y": [[3.062, 2.571, 0.54], [9.812, 2.666, 6.024], [5.35, 2.067, 5.474], [7.398, 7.608, 4.417], [5.865, 0.797, 10.779]]}}, "run_times": ["melt and quench on the learned potential PET-MAD-S 1.6 (with VASP's single points, to correct its pressure), 6 runs (98 to 101 atoms): 5,765 to 7,572 s each on 4 vCPUs (AMD EPYC).", "r²SCAN+rVV10 relaxation in VASP, 6 runs (98 to 101 atoms): 328 to 1,060 s each on 16 vCPUs (AMD EPYC).", "r²SCAN response to a field in VASP, 4 runs (98 to 101 atoms): 791 to 2,033 s each on 16 vCPUs (AMD EPYC, Intel Xeon).", "r²SCAN response to a field in VASP (again, by damped steps, as the Born charges had missed their sum rule) (98 atoms): 1,911 s on 16 vCPUs (AMD EPYC).", "r²SCAN+rVV10 force constants in VASP, 4 runs (98 to 101 atoms): 435 to 807 s each on 16 vCPUs (AMD EPYC, Intel Xeon).", "r²SCAN+rVV10 elastic constants in VASP, 6 runs (98 to 101 atoms): 617 to 922 s each on 16 vCPUs (AMD EPYC, Intel Xeon).", "HSE06 levels in VASP, 4 runs (98 to 101 atoms): 100 to 200 s each on 16 vCPUs (AMD EPYC, Intel Xeon).", "r²SCAN optical spectrum in VASP, 4 runs (98 to 101 atoms): 315 to 744 s each on 16 vCPUs (AMD EPYC, Intel Xeon)."]}